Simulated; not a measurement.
{"film": "amorphous In–Zn oxide (In:Zn = 1:2)", "defect": "an oxygen vacancy", "method": "Plane-wave PAW DFT in VASP 6.6.1, with the potentials In_d, Ga_d_GW, Zn, O and H, at 450 eV, in a periodic amorphous cell of about 72 metal atoms, made self-consistent at the one k-point (¼, ¼, ¼). Each run begins with a rough one in PBEsol, which in a charged cell gives a BRMIX warning, as it starts from neutral atoms. Every run is a single point at a structure that r²SCAN relaxed in our DFT code, in a cell that a learned potential had quenched. A defect's structure is a minimum from a search about one site. It needn't be the lowest there, nor its charge the stable one. The cell has one defect for about 100 O, and a uniform background cancels any charge. Its O are matched to the perfect film's by the least movement, which also names any vacant site, and a distance from the defect is from the nearest of that site and its H. r²SCAN and LAK are meta-GGAs, and HSE06 is a screened hybrid. A shift is a core electron's binding energy, as XPS sees it, less its element's mean in the perfect cell. An initial-state shift has no hole, and is that of the depth of r²SCAN's 1s level, for the metals too. A shift with the hole comes from the cost in total energy of taking an electron from one atom's O 1s, In 3d, Ga 2p or Zn 2p shell and out of the cell, while the valence electrons relax, without spin, and the atoms and the other core electrons are held. That cost less the 1s level's depth is set against its mean over eight O, or two atoms of that metal, drawn at random from the perfect cell, and the difference is added to the initial-state shift. A defect's cell is aligned with the perfect one on the levels of the half of the atoms that lie furthest from the defect. The atoms described are any hydroxyl's O, the nearest metal to any H on metal and, where electrons are trapped, the nearby metal or pair of metals whose spheres gain most s electrons in r²SCAN. Beside an H, those must also match the metals that hold the electrons in our DFT code. If that leaves no O or no metal, the most changed one is added, which is that within 4 Å whose 1s level the defect moves most, up or down. In, Ga and Zn count as bonded to O within 2.65, 2.35 and 2.5 Å, and to H within 2.45, 2.2 and 2.25, and H to O within 1.3.", "film's_making": "The film is modelled by 7 cubic, periodic and stoichiometric cells of 156 atoms, with no surface and no hydrogen of their own. A learned potential cooled each from a melt, at 10 K/ps from 1,900 to 700 K, at no pressure. 1 more of this film's cells was dropped for beginning to crystallise. r²SCAN relaxed the cells to zero pressure, though a cube keeps a shear stress of about 1 GPa, and aged them: it put a vacancy (neutral, and +2) or a proton at each O, or a hydride beside each metal atom, relaxed, undid that and relaxed again, and kept any form that was over 0.04 eV lower with no O–O or metal–metal bond. A wider search can still find lower ones. A sputtered or ALD film isn't made so, and its structure may differ.", "known_errors": "An initial-state shift can have the wrong sign beside a defect: in our first 450 or so defects, r²SCAN's hole added 0.4 to 1.0 eV at a hydroxyl, and took 0.3 to 1.0 eV from a metal with trapped electrons, 0.2 ± 0.1 from a hydride's metal and 0.1 ± 0.2 from an O beside a vacancy. Beside a charged defect that was alone, with no free carriers, the shifts would be roughly 0.2 eV higher for each positive charge and lower for each negative one, which can be 100% of them, and that isn't added. The few drawn atoms leave the zero of the shifts with a hole unsure by about 0.04 eV, or 8% of a shift of 0.5 eV. In five defects' cells, a cutoff of 600 eV or four k-points moved r²SCAN's shifts by at most 0.01 eV, or 2% of their mean size. Between gases, such shifts were within about 5% of those of PySCF with all electrons, though each metal had only two or three gases. No larger cell was tried, and no second code has repeated a film.", "lab_check": "Against hydroxyls' measured O 1s shifts in eight crystalline hydroxides and oxyhydroxides, r²SCAN's were 14% (0.16 eV) off on average, mostly too small, which passes our bar of 25%. LAK's and HSE06's were 12% off. In amorphous InGaZnO₄, ZnGa₂O₄ and ZnAl₂O₄, seven separations of O 1s from a metal's line, less the same in that metal's own oxide, were 92% (0.23 eV) off in r²SCAN, which misses that bar, though the sources themselves scatter by 0.1 to 0.3 eV. The shifts of metal–metal bonds in GaSe and InSe had the right sign and were 33% too small, but are too few for a test. No shift at a vacancy or a hydride was checked.", "series": "XPS shifts: oxygen vacancies in amorphous In–Zn oxide (In:Zn = 1:2)", "cell": {"name": "cell 1, site 143", "atoms_with_no_defect": "In24 Zn48 O84", "side_Å": 12.46, "film's_density_g/cm³": 6.17}, "charge": "+2", "metals_about_the_vacant_site_in_the_perfect_film": "In2Zn2", "atoms_within_4_Å_of_the_defect_or_described_below,_by_their_numbers_in_this_cell,_xyz_in_Å": "the vacant site: 0.00 0.00 0.00; In 5: -1.01 -1.97 0.26; Zn 25: 0.18 1.94 1.13; Zn 29: -0.92 0.04 -2.25; O 141: 1.97 1.34 0.72; In 21: 2.38 -0.69 0.64; O 144: -0.58 -1.76 -1.84; O 102: 1.22 -2.35 0.16; O 133: -1.20 -1.11 2.19; O 136: -1.81 1.70 1.36; O 154: 0.15 1.52 -2.56; O 121: 2.67 -0.67 -1.61; O 110: -3.02 -1.25 0.33; Zn 56: -2.82 0.04 1.81; Zn 31: 0.13 -0.19 3.36; In 10: 1.53 -2.43 -2.04; O 111: 1.84 -1.07 2.85; Zn 70: 1.85 0.44 -3.02; O 132: 0.01 3.59 0.18; O 143: 0.20 1.76 3.17; Zn 51: -2.95 2.41 -0.02; O 103: -2.79 -0.35 -2.60", "about_this_form": ["The film doesn't go back once this defect is undone, so its changes include a lasting rearrangement."], "atoms": [{"line": "O 1s of atom 144", "is": "the most changed O within 4 Å", "neighbours_(and_how_many_O_each_metal_has)": "Zn at 1.88 Å (3 O), In at 2.16 Å (5 O), In at 2.23 Å (6 O), In at 2.51 Å (6 O)", "from_the_defect_Å": 2.62, "in_the_perfect_film": "Zn at 1.96 Å (4 O), Zn at 2.05 Å (4 O), In at 2.22 Å (6 O), In at 2.24 Å (5 O)", "moved_from_there_Å": 0.42, "initial-state_shift_in_r²SCAN_eV": 0.43, "of_which_the_change_from_the_perfect_film_eV": 0.96, "shift_with_the_hole_eV": {"r²SCAN": 0.34, "LAK": 0.35, "HSE06": 0.39}}, {"line": "Zn 2p of atom 29", "is": "the most changed metal within 4 Å", "neighbours": "O at 1.85, 1.88 and 1.95 Å; nearest metal Zn at 2.90 Å", "from_the_defect_Å": 2.43, "in_the_perfect_film": "O at 1.93, 1.96, 1.99 and 2.04 Å; nearest metal Zn at 2.82 Å", "moved_from_there_Å": 0.45, "initial-state_shift_in_r²SCAN_eV": 1.38, "of_which_the_change_from_the_perfect_film_eV": 1.1, "shift_with_the_hole_eV": {"r²SCAN": 1.12, "LAK": 1.09, "HSE06": 1.16}}], "other_atoms_within_4_Å": {"columns": "the atom (and its neighbours), its distance from the defect in Å, its initial-state shift in r²SCAN, and the change in that from the perfect film, in eV", "rows": ["In 5 (5 O) 2.23 0.35 0.54", "Zn 25 (4 O, was 5 O) 2.25 0.13 0.83", "O 141 (In2Zn) 2.49 0.06 0.68", "In 21 (5 O, was 6 O) 2.56 0.23 0.43", "O 102 (In3Zn, was In2Zn) 2.65 0.47 0.69", "O 133 (InZn3) 2.74 0.06 0.41", "O 136 (InZn3) 2.83 0.21 0.43", "O 154 (InZn3) 2.98 0.82 0.40", "O 121 (In2Zn2) 3.19 0.52 0.17", "O 110 (InZn3) 3.28 -0.01 0.28", "Zn 56 (4 O) 3.35 -0.09 0.32", "Zn 31 (4 O) 3.37 -0.07 0.18", "In 10 (6 O, was 5 O) 3.53 0.39 0.20", "O 111 (In2Zn2) 3.56 -0.08 0.22", "Zn 70 (4 O) 3.57 0.14 0.09", "O 132 (InZn2) 3.59 -0.18 0.12", "O 143 (InZn3) 3.63 0.65 0.28", "Zn 51 (4 O) 3.80 0.00 0.13", "O 103 (In2Zn2) 3.83 0.46 0.33"]}, "initial-state_shifts_in_r²SCAN_of_the_cell's_83_O": {"mean_change_from_the_perfect_film_of_the_12_within_4_Å_eV": 0.41, "greatest_eV": {"here": 0.82, "at_the_same_sites_in_the_perfect_film": 0.64}, "number_over_+0.8_eV": {"here": 1, "at_the_same_sites_in_the_perfect_film": 0}}, "rough_addition_to_the_shifts_beside_the_defect_if_it_were_alone,_with_no_background_or_free_carriers,_as_a_point_charge_in_the_film's_calculated_static_permittivity_eV": 0.38, "mean_seconds_for_one_hole_on_16_vCPUs,_with_the_last_two_starting_from_r²SCAN's_orbitals": {"the start in PBEsol": 184, "r²SCAN": 378, "LAK": 360, "HSE06": 1808}, "run_times": ["r²SCAN ground state, with core levels and field gradients, in VASP, 2 runs (155 to 156 atoms): 562 to 585 s each on 16 vCPUs (AMD EPYC).", "single points with a core hole in r²SCAN, then LAK, then HSE06, in VASP, 2 runs (155 atoms): 2,732 to 2,734 s each on 16 vCPUs (AMD EPYC).", "LAK ground state, with core levels and field gradients, in VASP (155 atoms): 760 s on 16 vCPUs (Intel Xeon).", "HSE06 ground state, with core levels and field gradients, in VASP (155 atoms): 1,689 s on 16 vCPUs (AMD EPYC)."]}